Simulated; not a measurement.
{"formula": "Ca2SnO4", "space_group": "P4_2/ncm", "property": "electric field gradients and quadrupole couplings", "method": {"name": "r²SCAN", "program": "dft", "known_error": "In our tests on 74 crystals, 83 quadrupole couplings of various elements lay typically 10% from the measured ones, and within 25% four times in five, though small ones can be far off."}, "notes": ["The gradients are for atoms at rest. Vzz is the tensor's principal value of largest size. A coupling is the size of eQVzz/h, for the isotope's tabulated quadrupole moment Q (Stone, IAEA, INDC(NDS)-0833, 2021). A site's number counts its element's sites in the structure's order.", "Spin–orbit coupling is left out, which can move the gradients at and beside Sn. In our tests it moved some heavy elements' by next to nothing, and Bi's in Bi₂Se₃ by over half.", "The remaining notes are on the crystal's structure and ground state.", "The gap in r²SCAN is typically 20 to 30% too narrow, by our tests."], "structure": {"origin_choice": 2, "cell": {"a": 5.722, "c": 11.599}, "sites": [["Ca", "8i", 0.0247, 0.0247, 0.1494], ["Sn", "4c", 0, 0, 0.5], ["O", "4a", 0.75, 0.25, 0], ["O", "4e", 0.25, 0.25, 0.4542], ["O", "8i", 0.0641, 0.0641, 0.6698]], "relaxed_in": "r²SCAN", "starting_structure": "a guess, made by putting other elements into another crystal's structure, and relaxing or resizing it with learned potentials"}, "values": {"sites": {"Ca": {"Vzz_1e21_V_per_m2": 2.4, "asymmetry": 0.53, "isotope": "43Ca", "quadrupole_coupling_size_MHz": 2.37, "highest_NQR_line_MHz": 0.493}, "Sn": {"Vzz_1e21_V_per_m2": -8.64, "asymmetry": 0.52}, "O1": {"Vzz_1e21_V_per_m2": 7.6, "asymmetry": 0.25, "Vzz_axis": "at right angles to c (towards a neighbouring Sn)", "isotope": "17O", "quadrupole_coupling_size_MHz": 4.71, "highest_NQR_line_MHz": 1.39}, "O2": {"Vzz_1e21_V_per_m2": 7.15, "asymmetry": 0.12, "Vzz_axis": "at right angles to c", "isotope": "17O", "quadrupole_coupling_size_MHz": 4.43, "highest_NQR_line_MHz": 1.32}, "O3": {"Vzz_1e21_V_per_m2": 5.52, "asymmetry": 0.38, "Vzz_axis": "towards a neighbouring Sn", "isotope": "17O", "quadrupole_coupling_size_MHz": 3.42, "highest_NQR_line_MHz": 0.999}}}, "ground_state": {"method": "r²SCAN", "program": "dft", "energy_above_hull_meV_per_atom": 74, "magnetic_order": "none"}, "notes_on_the_results": {"notes": ["By Löwdin's projections, O1's p orbital along the axis of Vzz holds 1.56 electrons, and the two across it 1.79 each on average; O2's p orbital along the axis of Vzz holds 1.57 electrons, and the two across it 1.77 each on average; O3's p orbital along the axis of Vzz holds 1.59 electrons, and the two across it 1.74 each on average. These counts move charge from anions to cations, so they compare only between sites with like neighbours, and to about 0.03 electron. In our tests such counts followed large changes of a gradient, but not always those of about 10%.", "The remaining notes are on the crystal's structure and ground state.", "The crystal lies 74 meV per atom above another structure of this formula, a measured one (COD 1529022) in space group Pbam."]}, "run_times": {"this_property": ["r²SCAN single point with electric field gradients (28 atoms, 100 k-points): 22 s on 4 vCPUs (AMD EPYC).", "r²SCAN single point (28 atoms, 100 k-points): 37 s on 4 vCPUs (AMD EPYC).", "Together these used 3.9 vCPU-minutes."]}}